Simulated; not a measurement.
{"material": "amorphous SiO₂/largely crystalline HfO₂ with an oxide layer of 75% B and 25% Zr", "family": "dipole layers between amorphous silica and largely crystalline hafnia", "design": {"dopant": "B", "codopant": "Zr", "share": 25}, "added_cations_1e14_per_cm2": {"B": 5.44, "Zr": 1.81}, "method": "Learned potentials made this structure. NEP89 quenched the two films, and PET-MAD relaxed them, and then, with every mass set to 25 u, melted the middle of the stack at 5000 K, held it at 3200 K for 4.5 ps, cooled it to 1400 K in 9 ps and then to 100 K, and relaxed it. r²SCAN at 500 eV (PAW, Γ point, dipole correction) then relaxed it for up to 12 steps, towards 0.12 eV/Å. Atoms tagged 0 stayed where the potentials put them, and those tagged 2 moved as one body. The undoped stacks' and crystalline oxides' values were calculated beforehand in the DFT code, with the same PAW files. A threshold shift is the vacuum step of a blank, which is the same stack with a layer of HfO₂, less this stack's.", "check_against_measurements": "This method missed its check: for six elements, differences between mean shifts were 0.32 V off, where 0.25 was allowed and predicting no change gives 0.44. That supports a large change's direction, and not its size. The other quantities are unchecked. No measured shift was compared for B. No measured shift was compared for Zr.", "limits": "There is no silicon channel, gate metal or fixed charge, and the layer was put at the interface by hand. The potentials have no explicit long-range electrostatics. PET-MAD's energies favour large dipoles more than r²SCAN's do, so it probably exaggerates differences between layers. The slab's free faces can set its gap. The melt's height is fixed by an assumed volume for each oxide, which the added thickness mostly repeats.", "note": "This is one small glass. Its step scatters from glass to glass by 0.6 to 1.2 V, depending on the layer, so only the mean of many is a prediction. A state's shares are as the DFT code divides it among the atoms, and another division would give other shares.", "zero_of_the_shifts": "The blank only adds HfO₂ to HfO₂, which should shift nothing, yet its vacuum step lies 0.26 ± 0.05 V from that of the stack with no layer, for an unknown cause. So the zero of these shifts is unsure by about that much, and those from the blank were mostly more negative than the measured ones. This layer's mean shift is negative from the blank and positive from the stack with no layer, so the calculation doesn't show which way it moves a threshold.", "threshold_shift_of_all_cells_V": {"mean": -0.006, "standard_error": 0.083, "cells": 126, "mean_from_the_stack_with_no_layer": 0.252}, "r2SCAN": {"vacuum_step_hafnia_less_silica_eV": -1.066, "slab_gap_eV": 4.042, "highest_filled_state_shares": {"O": 0.96, "Si": 0.0, "Hf": 0.04, "B": 0.0, "Zr": 0.0}, "lowest_empty_state_shares": {"O": 0.35, "Si": 0.0, "Hf": 0.34, "B": 0.01, "Zr": 0.3}, "threshold_shift_V": -0.504, "largest_force_left_eV_per_angstrom": 0.058, "dopants": {"B": {"effective_coordination_number": 2.96, "oxygen_bond_angstrom": 1.373, "share_of_its_oxygens_on_Si": 0.12, "share_of_its_oxygens_on_Hf": 0.82}, "Zr": {"effective_coordination_number": 5.44, "oxygen_bond_angstrom": 2.086, "share_of_its_oxygens_on_Si": 0.17, "share_of_its_oxygens_on_Hf": 0.75}}, "Si_O_Si_bridges": 43, "oxygens_on_one_Si": 9, "O_O_bonds": 0}, "structure_from_the_learned_potentials": {"cell_angstrom": [10.5, 10.5, 29.0], "elements": "O Si Si O O Si Si O O Si O O O O O O Si Si O O O O O Si O O O O O Si O O Si Si Si O O O O O Si O Si O O Si O Si O O O O O O Si Si Si O Si O Si O O O O O Si Si Si O O O O O O O Hf O O Hf Hf O Hf O Hf O O Hf O O O Hf O O Hf O Hf O O Hf O O O O Hf O O O Hf Hf O O O Hf O Hf O Hf O O O Hf O Hf O Hf O O O Hf O O Hf O O Hf O Hf O O O Hf O O B B Zr O O B Zr B O O O O O O O O O O B O B", "tags": "011101101001001000001100111100000101100011010011010001100011010011011000122121121211212112122221111211222212211222212111211221121211122122112122111111111111111111111", "positions_angstrom": [[3.617, 1.126, 7.469], [0.442, 0.887, 11.913], [6.678, 1.556, 10.931], [7.74, 0.774, 10.039], [2.63, 7.328, 5.643], [8.196, 3.736, 12.092], [2.657, 2.955, 11.481], [6.095, 4.151, 5.88], [5.436, 0.58, 11.167], [1.507, 3.139, 6.265], [9.418, 0.23, 6.097], [1.969, 8.305, 10.048], [2.141, 4.634, 6.026], [0.182, 6.115, 6.089], [6.142, 2.894, 10.211], [10.441, 2.784, 5.933], [6.279, 2.517, 6.07], [1.749, 6.162, 6.419], [7.219, 9.412, 6.948], [8.988, 1.961, 8.019], [1.81, 4.31, 11.678], [0.665, 9.788, 11.788], [2.459, 2.173, 5.369], [8.832, 9.543, 7.049], [6.898, 4.896, 12.556], [5.165, 8.383, 11.281], [7.977, 6.806, 10.921], [3.17, 9.778, 11.818], [9.32, 8.074, 6.653], [2.61, 7.685, 8.738], [4.846, 8.746, 6.41], [6.202, 2.205, 7.669], [6.778, 5.261, 6.87], [7.826, 6.482, 12.514], [9.443, 6.507, 7.025], [10.254, 1.285, 10.436], [9.409, 3.715, 13.131], [1.699, 2.822, 7.86], [9.465, 6.393, 8.656], [7.808, 2.2, 5.618], [1.903, 8.786, 11.591], [5.249, 5.919, 10.926], [3.26, 8.761, 6.186], [0.076, 6.169, 10.809], [5.09, 1.649, 5.353], [9.194, 1.832, 6.395], [2.818, 2.076, 10.088], [4.766, 9.814, 11.928], [9.324, 9.931, 8.548], [8.664, 4.362, 10.638], [3.969, 6.852, 9.052], [2.619, 8.9, 7.664], [6.53, 4.688, 8.37], [1.78, 1.805, 12.273], [5.019, 4.944, 12.195], [3.077, 2.262, 8.496], [6.088, 8.315, 7.316], [6.265, 6.781, 6.825], [9.162, 5.9, 10.164], [10.016, 1.058, 13.223], [3.602, 1.123, 5.839], [4.219, 3.534, 11.952], [8.343, 5.433, 6.526], [1.749, 6.509, 8.026], [9.249, 6.28, 13.194], [3.511, 1.037, 18.138], [5.746, 3.326, 8.747], [9.162, 0.892, 9.276], [5.178, 7.358, 10.043], [5.972, 8.356, 8.948], [3.092, 10.142, 5.336], [4.138, 3.494, 8.597], [1.702, 7.654, 17.879], [0.295, 7.895, 21.641], [0.343, 9.646, 23.595], [4.095, 8.842, 16.983], [1.709, 9.644, 22.121], [2.876, 3.04, 17.098], [6.788, 2.625, 20.019], [6.958, 2.638, 22.139], [0.441, 7.754, 19.505], [5.547, 0.892, 21.651], [4.421, 9.968, 15.211], [9.33, 3.057, 18.662], [9.55, 4.389, 23.231], [4.33, 3.105, 19.526], [8.402, 9.642, 23.661], [10.372, 4.364, 19.616], [3.604, 6.329, 15.755], [8.069, 4.388, 21.852], [5.794, 8.275, 15.317], [6.958, 6.139, 22.139], [3.145, 9.642, 23.655], [8.404, 6.142, 23.661], [1.709, 2.644, 22.118], [9.376, 8.752, 18.957], [7.773, 7.661, 19.218], [5.225, 10.036, 13.446], [0.861, 3.018, 15.733], [6.961, 9.64, 22.134], [1.601, 9.417, 19.913], [6.753, 9.487, 19.974], [5.588, 2.638, 23.611], [5.542, 4.387, 21.653], [1.708, 6.144, 22.12], [2.824, 7.895, 21.837], [9.505, 6.196, 19.382], [8.072, 7.89, 21.847], [9.548, 7.891, 23.231], [5.989, 4.413, 19.447], [6.968, 6.009, 20.094], [5.544, 7.883, 21.652], [8.403, 2.638, 23.664], [9.55, 0.891, 23.23], [5.589, 6.136, 23.611], [2.678, 9.613, 18.253], [0.292, 4.393, 21.639], [5.246, 1.264, 19.489], [1.522, 3.13, 19.857], [5.541, 7.854, 18.91], [0.345, 2.644, 23.596], [7.966, 2.3, 17.428], [7.298, 7.0, 17.407], [4.291, 4.392, 23.233], [5.587, 9.64, 23.602], [2.838, 4.376, 19.023], [1.623, 5.867, 19.936], [2.826, 0.892, 21.835], [2.633, 9.619, 14.6], [4.291, 7.891, 23.233], [4.497, 5.469, 18.366], [9.879, 6.011, 16.224], [8.036, 5.38, 16.307], [2.822, 4.396, 21.837], [0.344, 6.142, 23.597], [1.228, 6.595, 16.185], [0.297, 0.898, 21.639], [4.292, 0.891, 23.231], [8.249, 3.493, 15.667], [7.036, 4.262, 17.729], [8.075, 0.89, 21.844], [0.741, 5.767, 12.566], [3.146, 2.643, 23.647], [3.146, 6.145, 23.652], [6.396, 7.319, 14.568], [1.639, 9.4, 15.527], [9.741, 2.291, 14.745], [6.873, 7.514, 13.306], [4.399, 9.804, 19.663], [3.333, 5.808, 14.506], [5.163, 7.082, 17.041], [1.616, 3.513, 16.69], [6.344, 1.204, 17.875], [7.448, 2.292, 12.176], [4.297, 5.616, 13.509], [1.606, 10.17, 16.666], [8.989, 1.174, 16.184], [4.092, 1.35, 15.849], [1.354, 4.652, 17.5], [1.966, 5.551, 14.394], [0.854, 8.299, 15.354], [1.788, 7.45, 12.488], [3.498, 1.761, 16.965], [6.505, 6.088, 15.193], [5.482, 8.983, 19.649]]}, "structure_after_r2SCAN": {"cell_angstrom": [10.5, 10.5, 29.0], "elements": "O Si Si O O Si Si O O Si O O O O O O Si Si O O O O O Si O O O O O Si O O Si Si Si O O O O O Si O Si O O Si O Si O O O O O O Si Si Si O Si O Si O O O O O Si Si Si O O O O O O O Hf O O Hf Hf O Hf O Hf O O Hf O O O Hf O O Hf O Hf O O Hf O O O O Hf O O O Hf Hf O O O Hf O Hf O Hf O O O Hf O Hf O Hf O O O Hf O O Hf O O Hf O Hf O O O Hf O O B B Zr O O B Zr B O O O O O O O O O O B O B", "tags": "011101101001001000001100111100000101100011010011010001100011010011011000122121121211212112122221111211222212211222212111211221121211122122112122111111111111111111111", "positions_angstrom": [[3.617, 1.126, 7.469], [0.454, 0.883, 11.859], [6.694, 1.54, 10.93], [7.74, 0.762, 10.02], [2.63, 7.328, 5.643], [8.293, 3.675, 12.068], [2.687, 2.946, 11.47], [6.095, 4.151, 5.88], [5.458, 0.564, 11.201], [1.507, 3.139, 6.265], [9.418, 0.23, 6.097], [2.035, 8.314, 10.067], [2.141, 4.634, 6.026], [0.182, 6.115, 6.089], [6.153, 2.876, 10.205], [10.441, 2.784, 5.933], [6.279, 2.517, 6.07], [1.749, 6.162, 6.419], [7.219, 9.412, 6.948], [8.988, 1.961, 8.019], [1.869, 4.312, 11.657], [0.71, 9.797, 11.721], [2.459, 2.173, 5.369], [8.832, 9.543, 7.049], [6.978, 4.831, 12.49], [5.163, 8.347, 11.275], [8.051, 6.758, 10.899], [3.218, 9.778, 11.894], [9.32, 8.074, 6.653], [2.61, 7.685, 8.738], [4.846, 8.746, 6.41], [6.202, 2.205, 7.669], [6.778, 5.261, 6.87], [7.893, 6.407, 12.474], [9.443, 6.507, 7.025], [10.266, 1.302, 10.398], [9.519, 3.665, 13.095], [1.699, 2.822, 7.86], [9.465, 6.393, 8.656], [7.808, 2.2, 5.618], [1.955, 8.795, 11.606], [5.317, 5.887, 10.878], [3.26, 8.761, 6.186], [0.146, 6.128, 10.796], [5.09, 1.649, 5.353], [9.194, 1.832, 6.395], [2.838, 2.05, 10.085], [4.819, 9.776, 11.954], [9.324, 9.931, 8.548], [8.744, 4.309, 10.611], [3.969, 6.852, 9.052], [2.619, 8.9, 7.664], [6.53, 4.688, 8.37], [1.771, 1.819, 12.264], [5.105, 4.898, 12.14], [3.077, 2.262, 8.496], [6.088, 8.315, 7.316], [6.265, 6.781, 6.825], [9.23, 5.854, 10.152], [9.999, 0.995, 13.149], [3.602, 1.123, 5.839], [4.26, 3.506, 11.928], [8.343, 5.433, 6.526], [1.749, 6.509, 8.026], [9.305, 6.225, 13.185], [3.835, 0.834, 18.137], [5.746, 3.326, 8.747], [9.158, 0.89, 9.264], [5.186, 7.34, 10.029], [5.972, 8.356, 8.948], [3.092, 10.142, 5.336], [4.138, 3.494, 8.597], [1.99, 7.458, 17.877], [0.652, 7.648, 21.622], [0.701, 9.399, 23.577], [4.36, 8.638, 17.024], [2.067, 9.397, 22.102], [3.123, 2.822, 17.107], [7.132, 2.395, 19.983], [7.316, 2.391, 22.12], [0.759, 7.525, 19.509], [5.904, 0.646, 21.632], [4.664, 9.777, 15.236], [9.671, 2.854, 18.625], [9.907, 4.142, 23.212], [4.674, 2.875, 19.493], [8.76, 9.395, 23.642], [10.712, 4.145, 19.595], [3.785, 6.155, 15.753], [8.427, 4.14, 21.834], [5.99, 8.091, 15.337], [7.316, 5.892, 22.12], [3.502, 9.396, 23.636], [8.761, 5.895, 23.642], [2.066, 2.396, 22.099], [9.694, 8.51, 18.939], [8.09, 7.417, 19.175], [5.381, 9.915, 13.444], [1.162, 2.913, 15.656], [7.319, 9.393, 22.116], [1.923, 9.18, 19.933], [7.081, 9.253, 19.951], [5.946, 2.391, 23.593], [5.9, 4.14, 21.634], [2.066, 5.898, 22.102], [3.182, 7.648, 21.818], [9.831, 5.964, 19.363], [8.43, 7.643, 21.829], [9.906, 7.644, 23.212], [6.32, 4.185, 19.425], [7.311, 5.767, 20.071], [5.901, 7.636, 21.633], [8.76, 2.39, 23.646], [9.908, 0.644, 23.211], [5.946, 5.889, 23.593], [2.967, 9.434, 18.276], [0.65, 4.146, 21.62], [5.595, 1.034, 19.464], [1.863, 2.891, 19.831], [5.848, 7.62, 18.906], [0.703, 2.397, 23.578], [8.284, 2.108, 17.414], [7.569, 6.784, 17.363], [4.649, 4.145, 23.214], [5.945, 9.393, 23.583], [3.162, 4.131, 18.999], [1.96, 5.634, 19.918], [3.184, 0.645, 21.816], [2.878, 9.391, 14.655], [4.649, 7.644, 23.214], [4.819, 5.239, 18.341], [10.122, 5.773, 16.169], [8.265, 5.193, 16.228], [3.18, 4.149, 21.818], [0.702, 5.895, 23.578], [1.462, 6.422, 16.191], [0.655, 0.651, 21.62], [4.65, 0.644, 23.213], [8.458, 3.286, 15.624], [7.364, 4.055, 17.707], [8.433, 0.643, 21.826], [0.799, 5.758, 12.568], [3.503, 2.396, 23.629], [3.503, 5.898, 23.633], [6.552, 7.153, 14.545], [1.872, 9.217, 15.583], [9.984, 2.205, 14.708], [6.918, 7.405, 13.262], [4.724, 9.583, 19.654], [3.496, 5.724, 14.472], [5.405, 6.871, 17.054], [1.891, 3.347, 16.661], [6.677, 0.97, 17.836], [7.503, 2.26, 12.155], [4.456, 5.592, 13.471], [1.872, 9.998, 16.713], [9.371, 1.042, 16.162], [4.354, 1.173, 15.839], [1.636, 4.468, 17.495], [2.133, 5.497, 14.326], [1.048, 8.142, 15.414], [1.802, 7.463, 12.5], [3.771, 1.563, 16.968], [6.721, 5.914, 15.139], [5.804, 8.759, 19.631]]}, "run_times": ["melt and quench of 2 cells with the learned potential PET-MAD, 64 runs (165 atoms): 2,003 to 8,393 s each on 4 vCPUs (AMD EPYC, Intel Xeon).", "r²SCAN relaxation, 128 runs (165 atoms): 113 to 844 s each on 16 vCPUs (AMD EPYC, Intel Xeon).", "HSE06 single point, 4 runs (165 atoms): 447 to 680 s each on 16 vCPUs (AMD EPYC, Intel Xeon)."]}